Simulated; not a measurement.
{"formula": "Ca2Cu4Ga3", "space_group": "Cmce", "property": "plasma frequency and Fermi velocity", "method": {"name": "r²SCAN", "program": "The DFT code and BoltzTraP2 26.3.1", "known_error": "In our tests on 28 metals, its plasma frequencies missed the measured ones by 13% in the median and were mostly too high, most of all in the magnets Fe and FeSn, at 1.7 and 2.6 times the measured."}, "notes": ["BoltzTraP2 interpolated the bands from 15636 irreducible k-points. The sums over the Fermi surface are at 300 K, without spin–orbit coupling. The plasma frequency is Drude's, unscreened. All electrons are taken to have one mean free path λ, which isn't calculated. Correlations that make electrons heavier are left out."], "structure": {"cell": {"a": 5.579, "b": 15.412, "c": 7.081}, "sites": [["Ca", "8f", 0, 0.102, 0.4007], ["Cu", "8e", 0.25, 0.4259, 0.25], ["Cu", "8f", 0, 0.1675, -0.002], ["Ga", "4a", 0, 0, 0], ["Ga", "8e", 0.25, 0.2614, 0.25]], "relaxed_in": "r²SCAN", "starting_structure": "a calculated one from the Alexandria database"}, "values": {"plasma_frequency_eV": 4.66, "rms_fermi_velocity_1e5_m_per_s": 6.26, "resistivity_times_mean_free_path_1e-16_ohm_m2": 15.0, "lowest_plasma_frequency_eV": 4.6, "highest_plasma_frequency_eV": 4.75, "resistivity_times_mean_free_path_along_best_axis_1e-16_ohm_m2": 14.5, "resistivity_times_mean_free_path_along_worst_axis_1e-16_ohm_m2": 15.3}, "ground_state": {"method": "r²SCAN", "program": "dft", "energy_above_hull_meV_per_atom": 77, "magnetic_order": "none"}, "notes_on_the_results": {"notes": ["The plasma frequency is 4.75 eV along c, 4.64 along a and 4.60 along b, with a root mean square of 4.66. On their own k-mesh, these sums have 0.36 states per eV and atom at the Fermi level.", "The resistivity times λ is 14.5 × 10⁻¹⁶ Ω m² along c, 15.2 along b and 15.3 along a, with a harmonic mean of 15.0."]}, "run_times": {"this_property": ["r²SCAN single point with band energies, 43 runs (18 atoms, 160 k-points): from 27 s (bands at 136 k-points) to 2.2 min (bands at 745 k-points) on 16 vCPUs, summing to 59 min.", "BoltzTraP2, band interpolation and Boltzmann transport, 5 runs (18 atoms, 10 bands): from 3 s (51 irreducible k-points) to 25 s (2,090 irreducible k-points) on 4 vCPUs (Intel Xeon), summing to 47 s.", "BoltzTraP2, band interpolation and Boltzmann transport, 2 runs (18 atoms, 10 bands): 1.9 min (5,850 irreducible k-points) and 16 min (15,636 irreducible k-points) on 32 vCPUs (Intel Xeon).", "Together these used 26 vCPU-hours."]}}